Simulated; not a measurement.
{"formula": "BaAl2Ge2O8", "space_group": "C2/c", "property": "band gap", "method": {"name": "HSE06, without phonons or spin–orbit coupling, but for the values that name the coupling", "program": "dft"}, "notes": ["Coordinates of k are in the reciprocal axes of the conventional cell.", "The remaining notes are on the crystal's structure and ground state.", "A real form can lie above another if it is made at high pressure or temperature. DFT can also misrank two forms, as r²SCAN puts rutile above anatase, and hcp Co above bcc."], "values": {"band_gap_eV": 5.93, "gap_type": "direct", "valence_top_at": "Γ", "conduction_bottom_at": "Γ", "least_direct_gap_eV": 5.93, "band_gap_with_spin_orbit_eV": 5.93}, "structure": {"cell": {"a": 13.64, "b": 13.405, "c": 8.829, "beta": 100.95}, "sites": [["Ba", "8f", 0.1843, 0.2497, 0.2112], ["Al", "8f", 0.0769, 0.1308, 0.5255], ["Al", "8f", 0.1367, 0.4305, 0.8914], ["Ge", "8f", 0.0769, 0.3677, 0.5228], ["Ge", "8f", 0.1389, 0.0693, 0.8946], ["O", "8f", 0.0518, 0.3742, 0.9916], ["O", "8f", 0.0524, 0.1238, 0.9919], ["O", "8f", 0.1053, 0.2489, 0.4606], ["O", "8f", 0.1226, 0.4408, 0.3889], ["O", "8f", 0.1267, 0.059, 0.3921], ["O", "8f", 0.142, 0.1192, 0.7142], ["O", "8f", 0.1425, 0.3809, 0.7107], ["O", "8f", 0.249, 0.3826, 0.9987]], "relaxed_in": "r²SCAN", "starting_structure": "a measured one from the Crystallography Open Database"}, "ground_state": {"method": "r²SCAN", "program": "dft", "energy_above_hull_meV_per_atom": 8, "band_gap_eV": 4.76, "magnetic_order": "none"}, "notes_on_the_results": {"notes": ["The valence bands are as high at the zone-boundary point k = (0, 1, 0), to within 0.01 eV.", "Spin–orbit coupling doesn't change the gap in r²SCAN on this structure, and so is taken not to change HSE06's.", "The remaining notes are on the crystal's structure and ground state.", "The crystal lies 8 meV per atom above another structure of this formula, one built by analogy with a form of BaAl₂Si₂O₈, in space group P2_1/c."], "on_the_method": {"known_error": "In our tests on crystals other than halides to which it gave 4 to 6 eV, HSE06 missed 14 measured band gaps by 0.4 eV on average, nearly always too narrow, and 28 edges of absorption by as much, either way."}}, "run_times": {"this_property": ["HSE06 single point with band energies (52 atoms, 8 k-points, bands at 2 k-points): 48 s on 32 vCPUs (AMD EPYC).", "r²SCAN+SOC single point with band energies (52 atoms, 12 k-points, with a search for the band edges over many further k-points): 52 s on 16 vCPUs (AMD EPYC).", "Together these used 39 vCPU-minutes.", "Of these, the runs added for a study of the band edges with spin–orbit coupling (methods run: r²SCAN+SOC) used 14 vCPU-minutes.", "A calculation may also rest on runs that weren't added for it."]}}